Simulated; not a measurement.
{"material": "IrGa on InAlAs₂(110)", "family": "metallic compounds on III–V and II–VI semiconductors", "design": {"semiconductor": "InAlAs2", "face": "(110)", "contact": "IrGa"}, "name": "IrGa on InAlAs₂(110)", "semiconductor": "InAlAs2", "semiconductor_face": "(110)", "contact": "IrGa", "contact_structure": "relaxed from COD 1523837", "contact_space_group": "Pm-3m", "spin": "none, so any magnetic order is left out", "terminating_element": null, "segregated_element": null, "method": "Periodic cells of alternating semiconductor and contact, each with two interfaces and its own orientation of the contact, which takes the strain. The learned potential PET-MAD chose each cell's endings and arrangement. Our DFT code then relaxed all but the semiconductor's middle in r²SCAN (PAW, 480 eV). A barrier joins r²SCAN's Fermi level to the bulk's HSE06 band edges through the electrostatic potential in that middle, with spin–orbit coupling in the valence edge. It and the interface energy are means of the cell's two interfaces. The interface energy is against the bulk semiconductor and the strained contact, whose strain energy is the learned potential's, at the chemical potentials given, which are in the middle of any range that is left free, and against the pure element for any added atoms. That with no reservoir has each cell at the potentials that favour it least, of those that the two crystals allow with the difference between the two mixed elements held as given. A relaxation has settled once its forces are under 0.12 eV/Å and the next step promises under 0.03 eV, or once they are under 0.35 eV/Å and two steps have gained under 0.03 eV.", "check_against_measurements": {"summary": "This method failed its comparison with measurements on such contacts. Against 47 published barriers of cleanly laid contacts on III–V crystals, nearly all pure metals and two on an antimony-covered face, it was 0.30 eV off (root mean square), and 0.19 eV too low on average. The difference between two contacts on one crystal was 0.22 eV off, which is worse than the 0.17 eV of predicting none, though the difference between two semiconductors under one metal did beat that. These compounds, the ordered alloys and interface energies are unchecked. So these values are this method's, and aren't known to be a real contact's.", "properties": {}}, "notes": ["arsenic's chemical potential is against its layers as r²SCAN relaxed them, which lie much further apart than in grey arsenic", "every interface is clean and at 0 K; the search lets the outer 3 to 4 Å of each crystal mix, which for a reactive metal can take up most or all of the contact, as that may be only 11 Å thick", "the search is short and can miss the lowest arrangement, and the barriers have no image lowering or band bending", "the k-mesh is shifted to leave out the zone's centre, so states at a band's very edge aren't sampled; a negative barrier means that the Fermi level lies in the band, and its size is rough", "VASP supplied the band edges' small steps from the k-mesh to the true extrema, and the spin–orbit shift", "the two mixed elements' chemical potentials differ as the energies of formation of InAs and AlAs do, or as nearly as the contact allows", "InAlAs₂ is an ordered crystal, which stands for the alloy with equal parts"], "caution": "Some of these results are doubtful; see the notes after them.", "electron_barrier_eV": 0.45, "hole_barrier_eV": 0.91, "hse06_band_gap_eV": 1.36, "interface_energy_J_per_m2": 0.75, "interface_energy_with_no_reservoir_J_per_m2": 1.21, "values_are": "means over the cells", "cells_without_a_result": 0, "barrier_standard_error_eV": 0.11, "barrier_standard_error_is": "from these cells' scatter", "chemical_potentials_against_the_elements_eV": {"In": -0.37, "Al": -0.85, "As": -0.37, "Ir": -0.43, "Ga": -0.43}, "cells": [{"contact_face": "(100)", "contact_strains_percent": [3.0, -2.5], "area_angstrom2": 73.6, "formula": "Al18As39Ga40In21Ir32", "electron_barrier_eV": 0.66, "hole_barrier_eV": 0.7, "interface_energy_J_per_m2": 0.85, "k_mesh": [4, 2, 1], "largest_force_eV_per_angstrom": 0.049, "relaxation_settled": true, "thickest_mixed_layer_angstrom": 0.0, "contact_atoms": 72, "contact_atoms_over_3.6_angstrom_from_the_semiconductors": 56, "structure_from_the_learned_potential": {"lattice_angstrom": [[0.0, 5.901, 0.0], [-12.467, 0.0, 0.0], [-3.12, -0.006, 42.02]], "species": ["Ga", "Ga", "Ga", "Ga", "Ga", "Ga", "Ga", "Ga", "Ir", "Ir", "Ir", "Ir", "Ir", "Ir", "Ir", "Ir", "Ga", "Ga", "Ga", "Ga", "Ga", "Ga", "Ga", "Ga", "As", "As", "In", "In", "As", "In", "Al", "Al", "Al", "As", "As", "As", "As", "As", "As", "In", "In", "In", "Al", "Al", "Al", "As", "As", "As", "As", "As", "As", "In", "In", "In", "Al", "As", "Al", "As", "Al", "As", "As", "As", "As", "In", "In", "In", "Al", "As", "Al", "As", "Al", "As", "As", "As", "As", "In", "In", "In", "Al", "As", "Al", "As", "Al", "As", "As", "As", "As", "In", "In", "In", "Al", "Al", "Al", "As", "As", "As", "As", "As", "As", "In", "In", "In", "Ga", "Ga", "Ga", "Ga", "Ga", "Ga", "Ga", "Ga", "Ir", "Ir", "Ir", "Ir", "Ir", "Ir", "Ir", "Ir", "Ga", "Ga", "Ga", "Ga", "Ga", "Ga", "Ga", "Ga", "Ir", "Ir", "Ir", "Ir", "Ir", "Ir", "Ir", "Ir", "Ga", "Ga", "Ga", "Ga", "Ga", "Ga", "Ga", "Ga", "Ir", "Ir", "Ir", "Ir", "Ir", "Ir", "Ir", "Ir"], "cartesian_positions_angstrom": [[-7.264, 5.018, -19.027], [-1.038, 5.018, -19.018], [-10.385, 5.013, -19.024], [-10.383, 2.076, -19.012], [-4.149, 5.007, -18.993], [-4.151, 2.062, -18.949], [-1.087, 2.063, -18.987], [-7.216, 2.063, -18.995], [-11.989, 3.531, -17.506], [-8.776, 3.533, -17.506], [-11.967, 0.622, -17.47], [-8.799, 0.621, -17.472], [-5.716, 3.574, -17.437], [-2.588, 3.572, -17.431], [-2.584, 0.527, -17.381], [-5.718, 0.526, -17.392], [-4.157, 2.092, -16.066], [-10.383, 4.983, -16.143], [-10.382, 2.02, -15.945], [-0.912, 5.024, -15.894], [-1.055, 2.031, -15.901], [-7.39, 5.025, -15.894], [-7.246, 2.033, -15.906], [-4.153, 5.037, -15.838], [-8.248, 4.673, -13.53], [-0.039, 4.68, -13.53], [-10.381, 3.006, -13.546], [-1.946, 2.778, -13.517], [-4.146, 4.338, -13.472], [-6.342, 2.769, -13.521], [-4.151, 5.824, -11.461], [-0.001, 5.944, -11.428], [-8.299, 5.942, -11.43], [-10.382, 1.399, -11.452], [-2.1, 1.304, -11.386], [-6.2, 1.302, -11.384], [-12.453, 4.559, -9.364], [-8.314, 4.56, -9.365], [-4.149, 4.55, -9.341], [-2.073, 2.962, -9.341], [-6.228, 2.963, -9.341], [-10.384, 2.957, -9.341], [-12.464, 5.896, -7.274], [-8.31, 5.896, -7.274], [-4.154, 5.907, -7.267], [-2.071, 1.344, -7.271], [-6.235, 1.345, -7.272], [-10.387, 1.342, -7.273], [-8.311, 4.554, -5.194], [-4.156, 4.554, -5.194], [0.0, 4.554, -5.194], [-10.389, 2.951, -5.194], [-6.233, 2.951, -5.194], [-2.078, 2.951, -5.194], [-8.311, 0.0, -3.117], [-10.389, 1.348, -3.117], [-4.156, 0.0, -3.117], [-6.233, 1.348, -3.117], [0.0, 0.0, -3.117], [-2.078, 1.348, -3.117], [-8.311, 4.554, -1.039], [-4.156, 4.554, -1.039], [0.0, 4.554, -1.039], [-10.389, 2.951, -1.039], [-6.233, 2.951, -1.039], [-2.078, 2.951, -1.039], [-8.311, 0.0, 1.039], [-10.389, 1.348, 1.039], [-4.156, 0.0, 1.039], [-6.233, 1.348, 1.039], [0.0, 0.0, 1.039], [-2.078, 1.348, 1.039], [-8.311, 4.554, 3.117], [-4.156, 4.554, 3.117], [0.0, 4.554, 3.117], [-10.389, 2.951, 3.117], [-6.233, 2.951, 3.117], [-2.078, 2.951, 3.117], [-8.311, 0.0, 5.194], [-10.389, 1.348, 5.194], [-4.156, 0.0, 5.194], [-6.233, 1.348, 5.194], [0.0, 0.0, 5.194], [-2.078, 1.348, 5.194], [-4.158, 4.549, 7.266], [-12.463, 4.563, 7.284], [-8.321, 4.562, 7.284], [-10.394, 2.961, 7.262], [-6.238, 2.962, 7.264], [-2.081, 2.961, 7.266], [-8.312, 5.944, 9.351], [-0.014, 5.943, 9.353], [-4.161, 5.826, 9.382], [-6.212, 1.303, 9.308], [-2.111, 1.304, 9.311], [-10.395, 1.4, 9.372], [-4.158, 4.333, 11.389], [-8.271, 4.681, 11.456], [-0.056, 4.674, 11.455], [-6.362, 2.78, 11.434], [-1.965, 2.77, 11.444], [-10.395, 3.007, 11.462], [-4.15, 5.032, 13.756], [-7.392, 5.023, 13.813], [-0.917, 5.022, 13.818], [-7.252, 2.031, 13.814], [-1.057, 2.031, 13.823], [-10.39, 2.017, 13.857], [-10.389, 4.975, 14.06], [-4.148, 2.089, 13.987], [-5.72, 0.524, 15.3], [-2.586, 0.524, 15.312], [-2.589, 3.573, 15.358], [-5.72, 3.571, 15.35], [-8.806, 0.619, 15.386], [-11.971, 0.619, 15.392], [-8.781, 3.528, 15.425], [-11.994, 3.529, 15.431], [-7.218, 2.056, 16.904], [-4.155, 2.056, 16.866], [-1.09, 2.056, 16.913], [-4.158, 5.003, 16.911], [-10.388, 2.07, 16.929], [-10.387, 5.009, 16.941], [-1.041, 5.014, 16.946], [-7.268, 5.014, 16.935], [-11.951, 3.528, 18.477], [-8.819, 3.528, 18.477], [-5.702, 3.532, 18.46], [-2.614, 3.533, 18.461], [-11.95, 0.587, 18.463], [-8.82, 0.588, 18.462], [-5.698, 0.586, 18.44], [-2.618, 0.585, 18.443], [-1.045, 5.012, 19.969], [-10.381, 5.012, 19.968], [-7.264, 5.012, 19.961], [-4.162, 5.012, 19.976], [-1.046, 2.056, 19.962], [-10.379, 2.056, 19.976], [-7.262, 2.055, 19.967], [-4.164, 2.055, 19.97], [-11.941, 3.528, 21.46], [-8.812, 3.534, 21.476], [-5.724, 3.532, 21.476], [-2.607, 3.527, 21.459], [-11.942, 0.587, 21.476], [-8.808, 0.585, 21.495], [-5.728, 0.586, 21.498], [-2.606, 0.587, 21.476]]}, "structure_relaxed_in_r2scan": {"lattice_angstrom": [[0.0, 5.901, 0.0], [-12.467, 0.0, 0.0], [-3.114, -0.007, 41.952]], "species": ["Ga", "Ga", "Ga", "Ga", "Ga", "Ga", "Ga", "Ga", "Ir", "Ir", "Ir", "Ir", "Ir", "Ir", "Ir", "Ir", "Ga", "Ga", "Ga", "Ga", "Ga", "Ga", "Ga", "Ga", "As", "As", "In", "In", "As", "In", "Al", "Al", "Al", "As", "As", "As", "As", "As", "As", "In", "In", "In", "Al", "Al", "Al", "As", "As", "As", "As", "As", "As", "In", "In", "In", "Al", "As", "Al", "As", "Al", "As", "As", "As", "As", "In", "In", "In", "Al", "As", "Al", "As", "Al", "As", "As", "As", "As", "In", "In", "In", "Al", "As", "Al", "As", "Al", "As", "As", "As", "As", "In", "In", "In", "Al", "Al", "Al", "As", "As", "As", "As", "As", "As", "In", "In", "In", "Ga", "Ga", "Ga", "Ga", "Ga", "Ga", "Ga", "Ga", "Ir", "Ir", "Ir", "Ir", "Ir", "Ir", "Ir", "Ir", "Ga", "Ga", "Ga", "Ga", "Ga", "Ga", "Ga", "Ga", "Ir", "Ir", "Ir", "Ir", "Ir", "Ir", "Ir", "Ir", "Ga", "Ga", "Ga", "Ga", "Ga", "Ga", "Ga", "Ga", "Ir", "Ir", "Ir", "Ir", "Ir", "Ir", "Ir", "Ir"], "cartesian_positions_angstrom": [[-7.285, 5.02, -18.999], [-1.038, 5.019, -18.998], [-10.392, 5.022, -19.012], [-10.392, 2.082, -18.992], [-4.159, 5.007, -18.961], [-4.159, 2.063, -18.961], [-1.081, 2.067, -18.971], [-7.242, 2.07, -18.963], [-11.981, 3.548, -17.504], [-8.808, 3.552, -17.49], [-11.973, 0.633, -17.48], [-8.818, 0.632, -17.464], [-5.736, 3.571, -17.445], [-2.586, 3.566, -17.446], [-2.59, 0.533, -17.396], [-5.739, 0.532, -17.407], [-4.169, 2.065, -16.133], [-10.404, 5.021, -16.132], [-10.398, 2.035, -15.947], [-0.92, 5.028, -15.924], [-1.056, 2.028, -15.887], [-7.401, 5.03, -15.912], [-7.261, 2.029, -15.88], [-4.162, 5.011, -15.861], [-8.281, 4.715, -13.549], [0.018, 4.739, -13.573], [-10.371, 2.954, -13.539], [-1.835, 2.79, -13.503], [-4.141, 4.272, -13.507], [-6.437, 2.774, -13.5], [-4.144, 5.8, -11.495], [-0.001, 5.946, -11.427], [-8.285, 5.945, -11.42], [-10.377, 1.396, -11.416], [-2.102, 1.3, -11.391], [-6.185, 1.296, -11.382], [-12.457, 4.552, -9.366], [-8.305, 4.551, -9.362], [-4.145, 4.552, -9.354], [-2.078, 2.953, -9.347], [-6.215, 2.955, -9.345], [-10.381, 2.96, -9.324], [-12.464, 5.895, -7.279], [-8.304, 5.896, -7.278], [-4.15, 5.907, -7.275], [-2.07, 1.349, -7.271], [-6.231, 1.35, -7.27], [-10.385, 1.341, -7.267], [-8.311, 4.554, -5.194], [-4.156, 4.554, -5.194], [0.0, 4.554, -5.194], [-10.389, 2.951, -5.194], [-6.233, 2.951, -5.194], [-2.078, 2.951, -5.194], [-8.311, 0.0, -3.117], [-10.389, 1.348, -3.117], [-4.156, 0.0, -3.117], [-6.233, 1.348, -3.117], [0.0, 0.0, -3.117], [-2.078, 1.348, -3.117], [-8.311, 4.554, -1.039], [-4.156, 4.554, -1.039], [0.0, 4.554, -1.039], [-10.389, 2.951, -1.039], [-6.233, 2.951, -1.039], [-2.078, 2.951, -1.039], [-8.311, 0.0, 1.039], [-10.389, 1.348, 1.039], [-4.156, 0.0, 1.039], [-6.233, 1.348, 1.039], [0.0, 0.0, 1.039], [-2.078, 1.348, 1.039], [-8.311, 4.554, 3.117], [-4.156, 4.554, 3.117], [0.0, 4.554, 3.117], [-10.389, 2.951, 3.117], [-6.233, 2.951, 3.117], [-2.078, 2.951, 3.117], [-8.311, 0.0, 5.194], [-10.389, 1.348, 5.194], [-4.156, 0.0, 5.194], [-6.233, 1.348, 5.194], [0.0, 0.0, 5.194], [-2.078, 1.348, 5.194], [-4.163, 4.551, 7.278], [-12.47, 4.555, 7.282], [-8.316, 4.556, 7.286], [-10.393, 2.966, 7.254], [-6.231, 2.952, 7.271], [-2.092, 2.955, 7.27], [-8.308, 5.944, 9.352], [-0.023, 5.943, 9.345], [-4.164, 5.798, 9.42], [-6.208, 1.299, 9.316], [-2.123, 1.296, 9.308], [-10.398, 1.395, 9.342], [-4.167, 4.271, 11.433], [-8.329, 4.739, 11.502], [-0.027, 4.712, 11.475], [-6.474, 2.788, 11.43], [-1.872, 2.771, 11.429], [-10.405, 2.949, 11.467], [-4.145, 5.006, 13.792], [-7.386, 5.023, 13.855], [-0.904, 5.025, 13.842], [-7.25, 2.024, 13.817], [-1.046, 2.024, 13.81], [-10.374, 2.031, 13.878], [-10.368, 5.017, 14.063], [-4.137, 2.059, 14.07], [-5.717, 0.528, 15.328], [-2.567, 0.527, 15.34], [-2.57, 3.566, 15.377], [-5.72, 3.561, 15.377], [-8.8, 0.629, 15.412], [-11.954, 0.628, 15.396], [-8.791, 3.543, 15.436], [-11.964, 3.547, 15.421], [-7.225, 2.062, 16.904], [-4.148, 2.057, 16.895], [-1.064, 2.064, 16.895], [-4.147, 5.002, 16.894], [-10.382, 2.076, 16.924], [-10.381, 5.016, 16.944], [-1.021, 5.014, 16.931], [-7.269, 5.014, 16.931], [-11.94, 3.536, 18.454], [-8.818, 3.532, 18.466], [-5.701, 3.532, 18.441], [-2.598, 3.534, 18.434], [-11.943, 0.595, 18.44], [-8.817, 0.591, 18.454], [-5.695, 0.58, 18.42], [-2.6, 0.584, 18.416], [-1.037, 5.016, 19.939], [-10.384, 5.016, 19.945], [-7.267, 5.012, 19.944], [-4.155, 5.012, 19.94], [-1.044, 2.06, 19.93], [-10.378, 2.06, 19.955], [-7.26, 2.055, 19.945], [-4.162, 2.055, 19.94], [-11.949, 3.535, 21.429], [-8.823, 3.534, 21.45], [-5.721, 3.531, 21.443], [-2.604, 3.532, 21.419], [-11.946, 0.595, 21.443], [-8.82, 0.583, 21.468], [-5.726, 0.579, 21.464], [-2.605, 0.59, 21.43]]}}, {"contact_face": "(110)", "contact_strains_percent": [-2.5, -2.9], "area_angstrom2": 49.0, "formula": "Al12As28Ga28In14Ir20", "electron_barrier_eV": 0.35, "hole_barrier_eV": 1.01, "interface_energy_J_per_m2": 0.71, "rough_electron_barriers_at_the_semiconductors_upper_and_lower_faces_from_the_field_in_its_middle_eV": [0.56, 0.13], "k_mesh": [4, 4, 1], "largest_force_eV_per_angstrom": 0.023, "relaxation_settled": true, "thickest_mixed_layer_angstrom": 0.0, "contact_atoms": 48, "contact_atoms_over_3.6_angstrom_from_the_semiconductors": 38, "structure_from_the_learned_potential": {"lattice_angstrom": [[4.156, 5.901, 0.0], [-4.156, 5.901, 0.0], [-1.078, 3.58, 43.312]], "species": ["Ga", "Ga", "Ga", "Ga", "Ir", "Ir", "Ir", "Ir", "Ga", "Ga", "Ga", "Ga", "In", "In", "As", "As", "Al", "Al", "As", "As", "As", "As", "In", "In", "Al", "Al", "As", "As", "As", "As", "In", "In", "Al", "As", "Al", "As", "As", "As", "In", "In", "Al", "As", "Al", "As", "As", "As", "In", "In", "Al", "As", "Al", "As", "As", "As", "In", "In", "Al", "Al", "As", "As", "As", "As", "In", "In", "As", "As", "Ga", "Ga", "Ga", "Ga", "Ir", "Ir", "Ir", "Ir", "Ga", "Ga", "Ga", "Ga", "Ir", "Ga", "Ir", "Ga", "Ir", "Ga", "Ir", "Ga", "Ir", "Ga", "Ir", "Ga", "Ir", "Ga", "Ir", "Ga", "Ir", "Ga", "Ir", "Ga", "Ir", "Ga", "Ir", "Ga"], "cartesian_positions_angstrom": [[1.485, 7.946, -18.068], [-2.67, 7.946, -18.068], [1.531, 4.979, -18.019], [-2.625, 4.979, -18.019], [-0.556, 3.516, -17.764], [-0.556, 9.418, -17.764], [-0.528, 6.453, -17.739], [3.628, 6.453, -17.739], [3.031, 7.894, -15.835], [-1.124, 7.893, -15.836], [-0.344, 4.988, -15.768], [-0.343, 10.89, -15.768], [2.076, 8.695, -13.557], [-2.08, 8.695, -13.558], [0.013, 4.489, -13.438], [0.013, 10.39, -13.438], [0.011, 5.912, -11.406], [0.011, 11.814, -11.406], [2.084, 7.234, -11.414], [-2.072, 7.234, -11.414], [0.006, 4.546, -9.354], [0.005, 10.447, -9.354], [-2.073, 8.858, -9.334], [2.083, 8.858, -9.334], [0.003, 5.899, -7.266], [0.003, 11.8, -7.266], [-2.075, 7.242, -7.277], [2.081, 7.242, -7.277], [0.0, 10.455, -5.194], [0.0, 4.554, -5.194], [2.078, 2.951, -5.194], [2.078, 8.852, -5.194], [4.156, 5.901, -3.117], [-2.078, 7.249, -3.117], [0.0, 5.901, -3.117], [2.078, 7.249, -3.117], [0.0, 10.455, -1.039], [0.0, 4.554, -1.039], [2.078, 2.951, -1.039], [2.078, 8.852, -1.039], [4.156, 5.901, 1.039], [-2.078, 7.249, 1.039], [0.0, 5.901, 1.039], [2.078, 7.249, 1.039], [0.0, 10.455, 3.117], [0.0, 4.554, 3.117], [2.078, 2.951, 3.117], [2.078, 8.852, 3.117], [4.156, 5.901, 5.194], [-2.078, 7.249, 5.194], [0.0, 5.901, 5.194], [2.078, 7.249, 5.194], [-0.001, 4.52, 7.222], [-0.001, 10.421, 7.222], [2.075, 8.816, 7.324], [-2.08, 8.816, 7.324], [-0.004, 11.768, 9.26], [-0.004, 5.866, 9.26], [2.074, 7.208, 9.439], [-2.082, 7.208, 9.439], [-0.001, 10.261, 11.174], [-0.001, 4.36, 11.174], [2.075, 8.659, 11.662], [-2.08, 8.659, 11.662], [-0.001, 11.95, 12.884], [-0.0, 6.048, 12.884], [-2.079, 5.582, 14.24], [2.076, 5.582, 14.24], [-2.092, 8.541, 14.326], [2.063, 8.541, 14.326], [-2.112, 7.1, 16.374], [2.043, 7.1, 16.374], [2.041, 4.154, 16.374], [-2.114, 4.154, 16.374], [-0.028, 5.625, 16.459], [-0.028, 11.526, 16.459], [-0.027, 8.573, 16.47], [-0.027, 2.672, 16.47], [0.031, 10.043, 18.697], [2.112, 8.569, 18.652], [0.032, 1.193, 18.7], [-2.044, 5.618, 18.661], [0.031, 4.142, 18.697], [-2.044, 8.569, 18.652], [0.032, 7.094, 18.7], [2.112, 5.618, 18.661], [2.167, 4.143, 20.883], [0.094, 8.57, 20.888], [2.172, 7.095, 20.881], [0.094, 11.519, 20.897], [-1.988, 4.143, 20.883], [0.094, 2.669, 20.888], [-1.984, 7.095, 20.881], [0.094, 5.618, 20.897], [0.22, 4.138, 23.104], [-1.845, 8.569, 23.153], [0.227, 7.098, 23.09], [2.309, 5.619, 23.14], [0.22, 10.04, 23.104], [2.311, 8.569, 23.153], [0.227, 1.197, 23.09], [-1.846, 5.619, 23.14]]}, "structure_relaxed_in_r2scan": {"lattice_angstrom": [[4.156, 5.901, 0.0], [-4.156, 5.901, 0.0], [-1.0, 3.558, 43.31]], "species": ["Ga", "Ga", "Ga", "Ga", "Ir", "Ir", "Ir", "Ir", "Ga", "Ga", "Ga", "Ga", "In", "In", "As", "As", "Al", "Al", "As", "As", "As", "As", "In", "In", "Al", "Al", "As", "As", "As", "As", "In", "In", "Al", "As", "Al", "As", "As", "As", "In", "In", "Al", "As", "Al", "As", "As", "As", "In", "In", "Al", "As", "Al", "As", "As", "As", "In", "In", "Al", "Al", "As", "As", "As", "As", "In", "In", "As", "As", "Ga", "Ga", "Ga", "Ga", "Ir", "Ir", "Ir", "Ir", "Ga", "Ga", "Ga", "Ga", "Ir", "Ga", "Ir", "Ga", "Ir", "Ga", "Ir", "Ga", "Ir", "Ga", "Ir", "Ga", "Ir", "Ga", "Ir", "Ga", "Ir", "Ga", "Ir", "Ga", "Ir", "Ga", "Ir", "Ga"], "cartesian_positions_angstrom": [[1.488, 7.975, -18.171], [-2.668, 7.975, -18.171], [1.541, 4.997, -18.092], [-2.614, 4.997, -18.092], [-0.549, 3.533, -17.738], [-0.549, 9.434, -17.738], [-0.468, 6.472, -17.723], [3.687, 6.472, -17.723], [2.959, 7.899, -15.861], [-1.196, 7.899, -15.861], [-0.34, 5.018, -15.776], [-0.339, 10.919, -15.776], [2.072, 8.703, -13.563], [-2.084, 8.703, -13.564], [0.012, 4.487, -13.44], [0.012, 10.388, -13.44], [-0.002, 5.91, -11.412], [-0.001, 11.812, -11.412], [2.073, 7.234, -11.41], [-2.082, 7.234, -11.41], [0.001, 4.551, -9.352], [0.001, 10.452, -9.352], [-2.077, 8.853, -9.346], [2.079, 8.853, -9.345], [0.001, 5.898, -7.268], [0.001, 11.8, -7.268], [-2.077, 7.25, -7.276], [2.079, 7.25, -7.276], [0.0, 10.455, -5.194], [0.0, 4.554, -5.194], [2.078, 2.951, -5.194], [2.078, 8.852, -5.194], [4.156, 5.901, -3.117], [-2.078, 7.249, -3.117], [0.0, 5.901, -3.117], [2.078, 7.249, -3.117], [0.0, 10.455, -1.039], [0.0, 4.554, -1.039], [2.078, 2.951, -1.039], [2.078, 8.852, -1.039], [4.156, 5.901, 1.039], [-2.078, 7.249, 1.039], [0.0, 5.901, 1.039], [2.078, 7.249, 1.039], [0.0, 10.455, 3.117], [0.0, 4.554, 3.117], [2.078, 2.951, 3.117], [2.078, 8.852, 3.117], [4.156, 5.901, 5.194], [-2.078, 7.249, 5.194], [0.0, 5.901, 5.194], [2.078, 7.249, 5.194], [0.008, 4.519, 7.217], [0.008, 10.42, 7.217], [2.086, 8.811, 7.336], [-2.07, 8.811, 7.336], [0.014, 11.775, 9.255], [0.014, 5.874, 9.255], [2.092, 7.217, 9.448], [-2.064, 7.217, 9.448], [0.016, 10.269, 11.162], [0.016, 4.368, 11.162], [2.093, 8.708, 11.66], [-2.063, 8.708, 11.66], [0.027, 11.958, 12.909], [0.027, 6.057, 12.909], [-2.049, 5.561, 14.232], [2.107, 5.561, 14.232], [-2.052, 8.559, 14.32], [2.103, 8.559, 14.32], [-2.062, 7.097, 16.372], [2.094, 7.097, 16.373], [2.097, 4.139, 16.41], [-2.059, 4.139, 16.41], [0.019, 5.62, 16.367], [0.019, 11.521, 16.366], [0.019, 8.571, 16.415], [0.019, 2.67, 16.415], [0.027, 10.057, 18.659], [2.106, 8.577, 18.599], [0.026, 1.2, 18.646], [-2.05, 5.628, 18.599], [0.027, 4.156, 18.659], [-2.05, 8.577, 18.599], [0.026, 7.102, 18.646], [2.106, 5.628, 18.599], [2.112, 4.157, 20.801], [0.037, 8.58, 20.821], [2.112, 7.112, 20.789], [0.038, 11.529, 20.825], [-2.043, 4.157, 20.801], [0.037, 2.679, 20.821], [-2.043, 7.112, 20.789], [0.038, 5.627, 20.825], [0.116, 4.146, 22.961], [-1.932, 8.58, 23.154], [0.106, 7.102, 22.951], [2.222, 5.624, 23.098], [0.116, 10.047, 22.961], [2.224, 8.58, 23.154], [0.106, 1.201, 22.951], [-1.934, 5.624, 23.098]]}}, {"contact_face": "(110)", "contact_strains_percent": [-2.5, -2.9], "area_angstrom2": 73.6, "formula": "Al18As35Ga42In18Ir36", "electron_barrier_eV": 0.33, "hole_barrier_eV": 1.03, "interface_energy_J_per_m2": 0.67, "rough_electron_barriers_at_the_semiconductors_upper_and_lower_faces_from_the_field_in_its_middle_eV": [0.45, 0.21], "k_mesh": [4, 4, 1], "largest_force_eV_per_angstrom": 0.057, "relaxation_settled": true, "thickest_mixed_layer_angstrom": 0.0, "contact_atoms": 78, "contact_atoms_over_3.6_angstrom_from_the_semiconductors": 60, "structure_from_the_learned_potential": {"lattice_angstrom": [[4.156, 5.901, 0.0], [-8.311, 5.901, 0.0], [3.898, 1.409, 40.403]], "species": ["Ga", "Ga", "Ga", "Ga", "Ga", "Ga", "Ir", "Ir", "Ir", "Ir", "Ir", "Ir", "Ir", "Ga", "Ga", "Ga", "Ga", "Ga", "Ga", "Al", "As", "As", "Al", "As", "Al", "As", "As", "As", "In", "In", "In", "Al", "Al", "Al", "As", "As", "As", "As", "As", "As", "In", "In", "In", "Al", "As", "Al", "As", "Al", "As", "As", "As", "As", "In", "In", "In", "Al", "As", "Al", "As", "Al", "As", "As", "As", "As", "In", "In", "In", "Al", "As", "Al", "As", "Al", "As", "As", "As", "As", "In", "In", "In", "Al", "As", "Al", "Al", "As", "As", "In", "In", "As", "In", "As", "Ga", "Ir", "Ir", "Ga", "Ga", "Ga", "Ir", "Ga", "Ir", "Ga", "Ir", "Ir", "Ir", "Ir", "Ir", "Ir", "Ga", "Ga", "Ir", "Ga", "Ga", "Ga", "Ga", "Ir", "Ir", "Ir", "Ir", "Ir", "Ir", "Ga", "Ga", "Ga", "Ga", "Ga", "Ga", "Ir", "Ir", "Ir", "Ir", "Ir", "Ir", "Ga", "Ga", "Ga", "Ga", "Ga", "Ga", "Ir", "Ir", "Ir", "Ir", "Ir", "Ir", "Ga", "Ga", "Ga", "Ga", "Ga", "Ga"], "cartesian_positions_angstrom": [[1.376, 5.134, -15.864], [-1.453, 4.204, -15.866], [-0.074, 0.246, -15.745], [-4.2, 3.213, -15.732], [-5.614, 7.122, -15.67], [-2.825, 8.123, -15.664], [-0.772, 6.705, -15.823], [-2.117, 1.764, -15.764], [0.668, 2.645, -15.753], [-3.558, 5.695, -15.725], [-6.287, 4.657, -15.49], [-4.871, 9.529, -15.497], [-0.049, 4.657, -13.78], [0.946, 6.849, -13.745], [-2.122, 6.055, -13.672], [-4.833, 5.042, -13.536], [-3.705, 10.424, -13.494], [-1.168, 2.566, -13.463], [1.904, 3.154, -13.458], [-0.115, 5.591, -11.511], [-6.183, 7.422, -11.564], [2.149, 7.185, -11.439], [-4.007, 11.783, -11.405], [-2.082, 7.201, -11.492], [-4.192, 5.94, -11.283], [-4.136, 10.498, -9.319], [-4.188, 4.513, -9.31], [0.024, 4.546, -9.301], [-2.066, 2.974, -9.375], [-2.119, 8.846, -9.391], [-6.206, 8.884, -9.372], [-4.163, 5.89, -7.248], [-0.004, 5.919, -7.248], [-4.141, 11.826, -7.24], [2.079, 7.253, -7.298], [-2.091, 7.242, -7.303], [-6.216, 7.264, -7.3], [-4.156, 4.554, -5.194], [-4.156, 10.455, -5.194], [0.0, 4.554, -5.194], [-2.078, 8.852, -5.194], [2.078, 2.951, -5.194], [-2.078, 2.951, -5.194], [-4.156, 5.901, -3.117], [-2.078, 7.249, -3.117], [4.156, 5.901, -3.117], [-6.233, 7.249, -3.117], [0.0, 5.901, -3.117], [2.078, 7.249, -3.117], [-4.156, 4.554, -1.039], [-4.156, 10.455, -1.039], [0.0, 4.554, -1.039], [-2.078, 8.852, -1.039], [2.078, 2.951, -1.039], [-2.078, 2.951, -1.039], [-4.156, 5.901, 1.039], [-2.078, 7.249, 1.039], [4.156, 5.901, 1.039], [-6.233, 7.249, 1.039], [0.0, 5.901, 1.039], [2.078, 7.249, 1.039], [-4.156, 4.554, 3.117], [-4.156, 10.455, 3.117], [0.0, 4.554, 3.117], [-2.078, 8.852, 3.117], [-6.233, 8.852, 3.117], [-2.078, 2.951, 3.117], [-4.156, 5.901, 5.194], [-2.078, 7.249, 5.194], [4.156, 5.901, 5.194], [-6.233, 7.249, 5.194], [0.0, 5.901, 5.194], [2.078, 7.249, 5.194], [-4.106, 4.477, 7.157], [-4.188, 10.486, 7.303], [-0.009, 4.576, 7.332], [-6.243, 8.868, 7.256], [-2.097, 8.87, 7.283], [-2.039, 2.876, 7.328], [-4.038, 5.706, 9.246], [-6.154, 7.061, 9.194], [4.061, 6.02, 9.34], [0.061, 5.951, 9.431], [-2.076, 7.264, 9.414], [2.021, 7.454, 9.607], [-3.099, 3.858, 11.09], [-6.074, 8.39, 11.369], [-4.243, 10.56, 11.408], [-2.026, 8.912, 11.45], [0.165, 4.424, 11.506], [1.777, 7.576, 13.364], [-1.72, 4.338, 13.369], [-0.314, 9.077, 13.511], [-3.838, 5.806, 13.536], [-1.056, 6.734, 13.588], [0.257, 2.615, 13.613], [3.776, 6.023, 13.622], [-2.325, 10.665, 13.684], [0.965, 5.187, 13.725], [-5.18, 9.546, 13.835], [-5.884, 7.197, 13.769], [-1.031, 2.173, 15.851], [-2.396, 6.109, 15.853], [0.357, 7.146, 15.878], [-3.753, 10.034, 15.936], [-5.146, 5.132, 15.903], [-1.74, 8.571, 15.628], [-3.073, 3.667, 15.669], [1.726, 3.187, 15.979], [-0.354, 4.639, 15.794], [-4.417, 7.609, 15.742], [2.437, 5.637, 15.818], [-7.267, 6.605, 15.827], [-3.088, 8.064, 18.048], [1.056, 5.144, 18.054], [-5.854, 7.09, 18.044], [-0.326, 9.068, 18.028], [-1.702, 4.127, 18.057], [3.83, 6.117, 18.076], [-2.383, 10.534, 18.059], [1.743, 7.594, 18.022], [-5.162, 9.554, 18.055], [-3.765, 5.611, 18.044], [-1.02, 6.605, 18.01], [0.355, 2.661, 18.054], [-2.397, 6.102, 20.253], [1.758, 3.162, 20.212], [-5.168, 5.124, 20.238], [0.369, 7.09, 20.215], [-1.017, 2.182, 20.231], [-3.778, 10.03, 20.228], [-1.699, 8.563, 20.224], [2.445, 5.618, 20.207], [-4.464, 7.577, 20.224], [-3.101, 3.647, 20.23], [-0.334, 4.632, 20.225], [-7.232, 6.6, 20.207], [-1.712, 4.154, 22.432], [-5.847, 7.07, 22.396], [-0.33, 9.063, 22.407], [1.066, 5.12, 22.378], [3.847, 6.101, 22.332], [-3.086, 8.035, 22.425], [-1.02, 6.593, 22.486], [-5.146, 9.543, 22.435], [-3.788, 5.594, 22.556], [1.747, 7.582, 22.431], [0.384, 2.66, 22.425], [-2.39, 10.512, 22.502]]}, "structure_relaxed_in_r2scan": {"lattice_angstrom": [[4.156, 5.901, 0.0], [-8.311, 5.901, 0.0], [3.888, 1.465, 40.381]], "species": ["Ga", "Ga", "Ga", "Ga", "Ga", "Ga", "Ir", "Ir", "Ir", "Ir", "Ir", "Ir", "Ir", "Ga", "Ga", "Ga", "Ga", "Ga", "Ga", "Al", "As", "As", "Al", "As", "Al", "As", "As", "As", "In", "In", "In", "Al", "Al", "Al", "As", "As", "As", "As", "As", "As", "In", "In", "In", "Al", "As", "Al", "As", "Al", "As", "As", "As", "As", "In", "In", "In", "Al", "As", "Al", "As", "Al", "As", "As", "As", "As", "In", "In", "In", "Al", "As", "Al", "As", "Al", "As", "As", "As", "As", "In", "In", "In", "Al", "As", "Al", "Al", "As", "As", "In", "In", "As", "In", "As", "Ga", "Ir", "Ir", "Ga", "Ga", "Ga", "Ir", "Ga", "Ir", "Ga", "Ir", "Ir", "Ir", "Ir", "Ir", "Ir", "Ga", "Ga", "Ir", "Ga", "Ga", "Ga", "Ga", "Ir", "Ir", "Ir", "Ir", "Ir", "Ir", "Ga", "Ga", "Ga", "Ga", "Ga", "Ga", "Ir", "Ir", "Ir", "Ir", "Ir", "Ir", "Ga", "Ga", "Ga", "Ga", "Ga", "Ga", "Ir", "Ir", "Ir", "Ir", "Ir", "Ir", "Ga", "Ga", "Ga", "Ga", "Ga", "Ga"], "cartesian_positions_angstrom": [[1.365, 5.116, -15.81], [-1.46, 4.168, -15.796], [-0.057, 0.27, -15.696], [-4.219, 3.173, -15.708], [-5.599, 7.123, -15.624], [-2.81, 8.109, -15.634], [-0.781, 6.65, -15.836], [-2.128, 1.747, -15.726], [0.689, 2.666, -15.818], [-3.561, 5.669, -15.747], [-6.281, 4.668, -15.542], [-4.85, 9.548, -15.611], [-0.071, 4.64, -13.702], [1.152, 6.667, -13.699], [-2.132, 6.065, -13.698], [-4.804, 4.987, -13.571], [-3.709, 10.378, -13.545], [-1.4, 2.704, -13.354], [1.907, 3.162, -13.528], [-0.139, 5.642, -11.464], [-6.18, 7.41, -11.608], [2.111, 7.162, -11.334], [-4.013, 11.771, -11.437], [-2.099, 7.231, -11.499], [-4.185, 5.916, -11.31], [-4.143, 10.501, -9.323], [-4.198, 4.52, -9.298], [0.026, 4.548, -9.288], [-2.066, 3.0, -9.332], [-2.128, 8.854, -9.384], [-6.211, 8.87, -9.417], [-4.169, 5.9, -7.253], [-0.002, 5.919, -7.25], [-4.142, 11.831, -7.25], [2.076, 7.26, -7.28], [-2.09, 7.247, -7.3], [-6.22, 7.281, -7.309], [-4.156, 4.554, -5.194], [-4.156, 10.455, -5.194], [0.0, 4.554, -5.194], [-2.078, 8.852, -5.194], [2.078, 2.951, -5.194], [-2.078, 2.951, -5.194], [-4.156, 5.901, -3.117], [-2.078, 7.249, -3.117], [4.156, 5.901, -3.117], [-6.233, 7.249, -3.117], [0.0, 5.901, -3.117], [2.078, 7.249, -3.117], [-4.156, 4.554, -1.039], [-4.156, 10.455, -1.039], [0.0, 4.554, -1.039], [-2.078, 8.852, -1.039], [2.078, 2.951, -1.039], [-2.078, 2.951, -1.039], [-4.156, 5.901, 1.039], [-2.078, 7.249, 1.039], [4.156, 5.901, 1.039], [-6.233, 7.249, 1.039], [0.0, 5.901, 1.039], [2.078, 7.249, 1.039], [-4.156, 4.554, 3.117], [-4.156, 10.455, 3.117], [0.0, 4.554, 3.117], [-2.078, 8.852, 3.117], [-6.233, 8.852, 3.117], [-2.078, 2.951, 3.117], [-4.156, 5.901, 5.194], [-2.078, 7.249, 5.194], [4.156, 5.901, 5.194], [-6.233, 7.249, 5.194], [0.0, 5.901, 5.194], [2.078, 7.249, 5.194], [-4.116, 4.473, 7.153], [-4.185, 10.49, 7.298], [-0.007, 4.572, 7.336], [-6.236, 8.865, 7.265], [-2.099, 8.862, 7.29], [-2.049, 2.871, 7.34], [-4.045, 5.684, 9.267], [-6.147, 7.05, 9.185], [4.067, 6.028, 9.344], [0.051, 5.948, 9.445], [-2.083, 7.24, 9.401], [2.018, 7.457, 9.627], [-3.106, 3.833, 11.11], [-6.073, 8.429, 11.336], [-4.227, 10.552, 11.375], [-1.994, 8.956, 11.39], [0.102, 4.4, 11.497], [1.759, 7.554, 13.278], [-1.734, 4.342, 13.437], [-0.326, 9.067, 13.508], [-3.824, 5.81, 13.482], [-1.057, 6.728, 13.584], [0.26, 2.607, 13.577], [3.786, 6.029, 13.614], [-2.32, 10.658, 13.68], [0.958, 5.174, 13.726], [-5.205, 9.561, 13.824], [-5.861, 7.199, 13.734], [-1.024, 2.183, 15.824], [-2.39, 6.107, 15.872], [0.354, 7.151, 15.89], [-3.76, 10.041, 15.932], [-5.146, 5.137, 15.881], [-1.763, 8.566, 15.594], [-3.081, 3.667, 15.643], [1.737, 3.168, 15.971], [-0.34, 4.644, 15.798], [-4.381, 7.614, 15.68], [2.435, 5.644, 15.791], [-7.257, 6.607, 15.798], [-3.085, 8.059, 18.043], [1.07, 5.147, 18.062], [-5.858, 7.077, 18.055], [-0.322, 9.082, 18.037], [-1.692, 4.138, 18.034], [3.819, 6.138, 18.042], [-2.386, 10.534, 18.029], [1.745, 7.61, 18.006], [-5.162, 9.548, 18.038], [-3.77, 5.615, 18.02], [-1.011, 6.617, 18.006], [0.365, 2.671, 18.042], [-2.392, 6.107, 20.237], [1.766, 3.157, 20.236], [-5.174, 5.128, 20.24], [0.381, 7.098, 20.217], [-1.014, 2.197, 20.22], [-3.776, 10.019, 20.2], [-1.694, 8.563, 20.221], [2.455, 5.624, 20.213], [-4.463, 7.572, 20.227], [-3.097, 3.659, 20.224], [-0.322, 4.643, 20.227], [-7.242, 6.599, 20.206], [-1.707, 4.175, 22.429], [-5.85, 7.089, 22.424], [-0.322, 9.07, 22.398], [1.071, 5.136, 22.401], [3.848, 6.111, 22.339], [-3.084, 8.041, 22.431], [-1.016, 6.608, 22.471], [-5.151, 9.552, 22.432], [-3.783, 5.608, 22.521], [1.751, 7.601, 22.427], [0.378, 2.677, 22.432], [-2.382, 10.52, 22.455]]}}], "notes_on_the_results": {"notes": ["in cell 2 the two interfaces together are rich in the semiconductor's anions, as the search could choose among a face's endings and add atoms; a real contact with fewer to draw on could have another barrier", "the search could add or remove atoms at the chemical potentials given, as if from a reservoir, and the interface energy includes what that gained; had the two crystals been their only source, with pure elements left over or the alloy's proportions shifted, the same cells would give 1.21 J/m², or less if those elements reacted in turn"]}, "run_times": ["structure search with the learned potential PET-MAD, 3 runs (102 to 150 atoms): 300 to 647 s each on 16 vCPUs (AMD EPYC, Intel Xeon).", "r²SCAN relaxation in our DFT code, 3 runs (102 to 150 atoms): 153 to 263 s each on 16 vCPUs (AMD EPYC).", "r²SCAN single point in our DFT code (150 atoms): 701 s on 16 vCPUs (AMD EPYC).", "r²SCAN single point in our DFT code (102 atoms): 125 s on 16 vCPUs (AMD EPYC).", "r²SCAN single point in our DFT code (149 atoms): 187 s on 60 vCPUs (AMD EPYC)."]}